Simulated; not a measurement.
{"film": "amorphous In–Zn oxide (In:Zn = 2:1)", "defect": "one H in an oxygen vacancy", "method": "Plane-wave PAW DFT in VASP 6.6.1, with the potentials In_d, Ga_d_GW, Zn, O and H, at 450 eV, in a periodic amorphous cell of about 72 metal atoms, made self-consistent at the one k-point (¼, ¼, ¼). Each run begins with a rough one in PBEsol, which in a charged cell gives a BRMIX warning, as it starts from neutral atoms. Every run is a single point at a structure that r²SCAN relaxed in our DFT code, in a cell that a learned potential had quenched. A defect's structure is a minimum from a search about one site. It needn't be the lowest there, nor its charge the stable one. The cell has one defect for about 100 O, and a uniform background cancels any charge. Its O are matched to the perfect film's by the least movement, which also names any vacant site, and a distance from the defect is from the nearest of that site and its H. r²SCAN and LAK are meta-GGAs, and HSE06 is a screened hybrid. A quadrupole coupling, as NMR sees it, is C_Q = eQV_zz/h, where V_zz is the largest principal value in size of the electric field gradient at the nucleus, with the atoms at rest and no spin. η is that tensor's asymmetry, from 0 to 1, and near 1 the sign of C_Q means little. Q is 2.85783 for ²H, −25.58 for ¹⁷O, 772 for ¹¹⁵In, 107 for ⁷¹Ga and 122 for ⁶⁷Zn, in mb (Pyykkö, Mol. Phys. 116, 1328, 2018), the last good to 8%. The cores are frozen, so their polarisation is left out. The atoms described are any H, any hydroxyl's O, the nearest metal to any H on metal and, where electrons are trapped, the nearby metal or pair of metals whose spheres gain most s electrons in r²SCAN. Beside an H, those must also match the metals that hold the electrons in our DFT code. If that leaves no O or no metal, the most changed one is added, which is that within 4 Å whose 1s level the defect moves most, up or down. In, Ga and Zn count as bonded to O within 2.65, 2.35 and 2.5 Å, and to H within 2.45, 2.2 and 2.25, and H to O within 1.3.", "film's_making": "The film is modelled by 8 cubic, periodic and stoichiometric cells of 168 atoms, with no surface and no hydrogen of their own. A learned potential cooled each from a melt, at 30 K/ps from 1,900 to 700 K, at no pressure. Most compositions were cooled more slowly, but those like this one then tend to crystallise. r²SCAN relaxed the cells to zero pressure, though a cube keeps a shear stress of about 1 GPa, and aged them: it put a vacancy (neutral, and +2) or a proton at each O, or a hydride beside each metal atom, relaxed, undid that and relaxed again, and kept any form that was over 0.04 eV lower with no O–O or metal–metal bond. A wider search can still find lower ones. A sputtered or ALD film isn't made so, and its structure may differ.", "known_errors": "Against PySCF's r²SCAN with all electrons in 11 small molecules, the gradients at In, Ga and Zn were on average 10 to 12% too small with the usual potentials, and 2 to 4% with semicore ones, which free the next s and p shells. With either they were about 4% too small at O, and 3% too large at H. In four cells of amorphous InGaZnO₄, semicore potentials raised In's by 10%, Ga's by 9% and Zn's by 4%. No value here is corrected for that. In five defects' cells with the usual potentials, a cutoff of 600 eV or four k-points moved an element's in r²SCAN by under 1% on average. No larger cell was tried, and no second code has repeated a film.", "lab_check": "Against seven measured couplings of Zn, Ga and O in crystalline oxides and hydroxides, r²SCAN's median miss was 20%, which misses our bar of 15%, LAK's 20% and HSE06's 18%. r²SCAN's were 20 to 26% too small at three Ga, 43% at the one Zn, and up to 17% too large at three O. With semicore potentials, which we tried afterwards, its median miss was 18%. We found none at In or H, or in a film.", "series": "Quadrupole couplings: single H atoms in oxygen vacancies in amorphous In–Zn oxide (In:Zn = 2:1)", "cell": {"name": "cell 4, site 144", "atoms_with_no_defect": "In48 Zn24 O96", "side_Å": 13.02, "film's_density_g/cm³": 6.48}, "charge": "+1", "hydrogen_is": "H on metal", "metals_about_the_vacant_site_in_the_perfect_film": "In3Zn", "atoms_within_4_Å_of_the_defect_or_described_below,_by_their_numbers_in_this_cell,_xyz_in_Å": "the vacant site: -0.38 -0.42 0.08; H 167: 0.00 0.00 0.00; Zn 69: -1.47 1.23 0.25; In 24: 0.37 -0.40 -1.90; In 40: 1.02 -0.27 1.75; O 91: -0.16 -2.16 1.84; O 111: -2.87 0.02 -0.01; O 165: -0.65 1.42 2.08; O 106: 0.35 -2.49 -1.39; O 125: 2.39 0.24 -1.37; In 16: -1.10 -3.12 0.25; O 141: -0.23 1.63 -2.41; O 107: 2.31 1.41 1.54; O 153: -0.90 3.03 -0.09; O 112: 2.48 -1.81 1.05; O 103: -1.47 -0.96 -2.97; In 21: 0.80 3.01 1.51; In 11: -3.28 -1.02 -1.83; O 115: -2.30 -3.07 -1.38; O 158: 1.92 3.41 -0.35; In 44: 3.41 1.91 -0.48; In 4: 0.37 3.54 -1.72; O 113: 0.80 -0.55 3.84; In 13: 3.60 -1.42 -0.81; In 46: -1.03 -1.74 3.77", "nuclei": [{"nucleus": "²H of atom 167", "is": "an H on metal", "neighbours_(and_how_many_O_each_metal_has)": "Zn at 1.93 Å (3 O), In at 1.97 Å (5 O), In at 2.04 Å (5 O); nearest O at 2.60 and 2.76 Å", "C_Q_MHz": {"r²SCAN": -0.034, "LAK": -0.036, "HSE06": -0.036}, "η": {"r²SCAN": 0.87, "LAK": 0.89, "HSE06": 0.83}}, {"nucleus": "¹⁷O of atom 91", "is": "the most changed O within 4 Å", "neighbours_(and_how_many_O_each_metal_has)": "In at 2.09 Å (5 O), In at 2.16 Å (5 O), In at 2.23 Å (5 O), In at 2.25 Å (6 O)", "from_the_defect_Å": 2.48, "in_the_perfect_film": "In at 2.06 Å (6 O), In at 2.10 Å (5 O), In at 2.14 Å (6 O), In at 2.25 Å (5 O)", "moved_from_there_Å": 0.28, "in_the_perfect_film_in_r²SCAN": {"C_Q_MHz": 2.5, "η": 0.9}, "C_Q_MHz": {"r²SCAN": -1.93, "LAK": -1.75, "HSE06": -2.08}, "η": {"r²SCAN": 0.48, "LAK": 0.61, "HSE06": 0.43}}, {"nucleus": "⁶⁷Zn of atom 69", "is": "the nearest metal to an H on metal", "neighbours": "O at 1.88, 1.91 and 2.01 Å; H at 1.93 Å; nearest metal In at 3.14 Å", "from_the_defect_Å": 1.93, "in_the_perfect_film": "O at 1.94, 1.97, 1.98 and 2.04 Å; nearest metal In at 3.14 Å", "moved_from_there_Å": 0.13, "in_the_perfect_film_in_r²SCAN": {"C_Q_MHz": 22.7, "η": 0.55}, "C_Q_MHz": {"r²SCAN": 34.2, "LAK": 34.4, "HSE06": 34.7}, "η": {"r²SCAN": 0.93, "LAK": 0.93, "HSE06": 0.99}}], "other_atoms_within_4_Å": {"columns": "the atom (and its neighbours), its distance from the defect in Å, C_Q in MHz in the perfect film in r²SCAN, the same here in r²SCAN, LAK and HSE06, and η here in r²SCAN", "rows": ["In 24 (5 O and 1 H, was 6 O) 1.97 145 72 71 75 0.77", "In 40 (5 O and 1 H, was 5 O) 2.04 191 156 155 163 0.78", "O 111 (In2Zn, was In2Zn2) 2.54 -2.97 4.88 4.55 5.11 0.48", "O 165 (In3Zn, was In2Zn) 2.60 3.80 3.14 3.03 3.30 0.71", "O 106 (In4) 2.64 1.68 -2.33 2.16 -2.47 0.97", "O 125 (In3Zn) 2.76 2.61 2.50 2.37 2.64 0.75", "In 16 (5 O, was 6 O) 2.81 -351 280 276 296 0.92", "O 141 (In3Zn) 2.92 1.76 -1.81 -1.67 -1.91 0.85", "O 107 (In4) 3.12 3.71 3.72 3.45 3.90 0.66", "O 153 (In2Zn2) 3.16 1.66 -1.66 -1.60 -1.64 0.96", "O 112 (In4) 3.24 1.95 2.32 2.13 2.50 0.48", "O 103 (In3Zn) 3.28 2.26 1.69 1.63 1.71 0.19", "In 21 (6 O) 3.46 -71 90 89 94 0.81", "In 11 (6 O) 3.53 136 -112 -110 -119 0.61", "O 115 (In3Zn) 3.59 3.40 2.73 2.66 -2.80 0.97", "O 158 (In4) 3.93 0.51 0.55 0.52 0.57 0.34", "In 44 (6 O) 3.94 229 224 221 235 0.33", "In 4 (5 O) 3.95 188 178 178 190 0.40", "O 113 (In3Zn) 3.95 3.09 3.13 2.91 3.30 0.41", "In 13 (6 O) 3.95 192 185 183 195 0.63", "In 46 (5 O) 3.98 -139 -106 -104 113 0.99"]}, "run_times": ["r²SCAN ground state, with core levels and field gradients, in VASP, 2 runs (168 atoms): 571 to 707 s each on 16 vCPUs (AMD EPYC).", "LAK ground state, with core levels and field gradients, in VASP (168 atoms): 619 s on 16 vCPUs (AMD EPYC).", "HSE06 ground state, with core levels and field gradients, in VASP (168 atoms): 2,886 s on 16 vCPUs (AMD EPYC)."]}